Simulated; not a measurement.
{"formula": "FeGa3", "space_group": "P4_2/mnm", "property": "each d shell's own U and V, and the gap and moments with them", "method": {"name": "linear response for U and V, starting from the crystal as relaxed in r²SCAN", "program": "dft", "settings": {"element": "Fe"}, "run_in": "PBEsol+U", "as_run": ["The DFT code calculated U by linear response in PBEsol, without spin and with no atom moved, and repeated that until U was self-consistent."], "by_quantity": ["band gap: PBEsol with its own U and V; with U alone"], "in_general": "U, the repulsion within a d shell, and V, that with the ligands' p shells, come from their occupations' response to shifted levels, self-consistently in PBEsol, on the ground state's structure and magnetic order. A U belongs to its functional and orbitals, here the 2+ ions'. Gaps missed measured ones by 0.7 eV on average. A 3d oxide's valence top can be falsely O p, as in LiCoO₂. The DFT code calculates the states, their responses and each U and V. Our own scripts take means, gaps and orbitals' shares from its outputs, and the middle of any V that it gives only as a range.", "caveats": ["A U is meant for localised electrons, and where the d bands are wide, as in most alloys, it may make a gap or a moment worse. Our tests against measured gaps had only oxides, chalcogenides and halides.", "U and V are calculated, but the orbitals on which they act were chosen here partly for giving gaps nearer to some measured ones, perhaps including this crystal's."]}, "notes": ["A U is meant for localised electrons, and where the d bands are wide, as in most alloys, it may make a gap or a moment worse. Our tests against measured gaps had only oxides, chalcogenides and halides."], "structure": {"cell": {"a": 6.185, "c": 6.495}, "sites": [["Fe", "4f", 0.157, 0.157, 0], ["Ga", "4c", 0, 0.5, 0], ["Ga", "8j", 0.3447, 0.3447, 0.2637]], "relaxed_in": "r²SCAN", "starting_structure": "a measured one from the Crystallography Open Database"}, "values": {"mean_U_by_linear_response_in_eV": 7.7, "mean_V_to_the_ligands_by_linear_response_in_eV": null, "band_gap_by_PBEsol+U+V_in_eV": "0 (with U alone)", "largest_moment_of_an_atom_by_PBEsol+U+V_in_μB": "0 (with U alone)", "d_share_of_the_valence-band_top_by_PBEsol+U+V_in_%": null}, "notes_on_the_results": {"notes": ["The DFT code calculated U by linear response in PBEsol, without spin and with no atom moved, and repeated that until U was self-consistent.", "U: Fe 7.70 eV. The term between neighbours, V, is calculated here only for bonds to C, N, P, As, Sb, O, S, Se, Te, F, Cl, Br or I, and these atoms have none.", "Raising the d levels of one Fe atom drives electrons out of its shell at 0.707 per eV with the potential held, and at 0.110 once the other electrons have responded. U is roughly the difference of those two rates' reciprocals.", "Occupations of the natural d orbitals, out of 1: Fe, 6.97 electrons, 0.87, 0.85, 0.83, 0.71, 0.23 of each spin.", "Band gap: U gives none, and plain PBEsol gives 0.42 eV.", "Within 0.3 eV of the Fermi level the states are 37% Fe d and 63% other orbitals. Here d is counted on the 2+ ions' orbitals, and the other orbitals are all the rest, such as s bands and the other cations' empty shells.", "The run has no spin, as the ground state has no moments, so its U can't open a Mott gap."]}, "run_times": {"this_calculation": ["PBEsol+U self-consistent Hubbard parameters by DFPT with ground states and bands (16 atoms, 54 k-points, 2-point q-mesh): 2.6 min on 16 vCPUs (AMD EPYC)."]}}